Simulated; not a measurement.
{"formula": "Cs3Li2PbF9", "space_group": "P-3m1", "property": "band gap", "method": {"name": "HSE06, without phonons or spin–orbit coupling, but for the values that name the coupling", "program": "dft"}, "notes": ["The change that spin–orbit coupling makes to the gap is from HSE06 made self-consistent with it."], "values": {"band_gap_eV": 4.55, "gap_type": "direct", "valence_top_at": "Γ", "conduction_bottom_at": "Γ", "least_direct_gap_eV": 4.55, "band_gap_with_spin_orbit_eV": 4.49, "least_direct_gap_with_spin_orbit_eV": 4.49}, "structure": {"cell": {"a": 6.194, "c": 8.121}, "sites": [["Cs", "1a", 0, 0, 0], ["Cs", "2d", "1/3", "2/3", 0.3131], ["Li", "2d", "1/3", "2/3", 0.9282], ["Pb", "1b", 0, 0, 0.5], ["F", "3e", 0.5, 0, 0], ["F", "6i", 0.1575, 0.8425, 0.6487]], "relaxed_in": "r²SCAN", "starting_structure": "a calculated one from the Alexandria database"}, "ground_state": {"method": "r²SCAN", "program": "dft", "energy_above_hull_meV_per_atom": 45, "band_gap_eV": 3.2, "band_gap_with_spin_orbit_eV": 3.16, "magnetic_order": "none"}, "notes_on_the_results": {"notes": ["The valence bands are as high at A, to within 0.01 eV."], "on_the_method": {"known_error": "In our tests on ten ionic halides to which it gave 4 to 6 eV, HSE06 was 1.1 to 2.6 eV narrower than the measured band gap."}}, "run_times": {"this_property": ["HSE06 single point with band energies (15 atoms, 18 k-points, bands at 2 k-points): 18 s on 16 vCPUs (Intel Xeon).", "HSE06 single point (15 atoms, 18 k-points): 11 s on 16 vCPUs (Intel Xeon).", "HSE06+SOC single point (15 atoms, 18 k-points): 93 s on 16 vCPUs (Intel Xeon).", "Together these used 33 vCPU-minutes."]}}